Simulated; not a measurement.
{"formula": "RbCl", "space_group": "Fm-3m", "property": "relaxed structure and ground state", "method": {"name": "B3LYP", "program": "dft", "in_general": "The crystal is relaxed with density functional theory in a plane-wave PAW code, using B3LYP, a hybrid functional that was fitted to molecules, with a fifth of exact exchange, with spin. DFT starts from a learned potential's guess (PET-MAD or PET-OMat) where that lies near the starting structure, and from the starting structure too where the guess goes far. A few collinear magnetic orders are tried wherever a moment survives, and the relaxation keeps the starting symmetry unless such an order lowers it. All this is at 0 K, for perfectly ordered crystals, without zero-point energy, spin–orbit coupling, a Hubbard U or long-range dispersion forces. Here r²SCAN relaxes each crystal first and searches its magnetic orders. B3LYP then relaxes it again on a coarser k-mesh, and its energy is corrected to the usual mesh by the change that r²SCAN shows between the two. In HSE06, where we tested it, that leaves an error of about 2 meV per atom in an insulator, and up to 20 in a metal. Where both functionals give a crystal no moments and a gap of over 0.15 eV, and r²SCAN shows that the coarser mesh displaces its structure, that is corrected in the same way."}, "structure": {"cell": {"a": 6.737}, "sites": [["Rb", "4a", 0, 0, 0], ["Cl", "4b", 0.5, 0.5, 0.5]], "relaxed_in": "B3LYP", "starting_structure": "a measured one from the Crystallography Open Database", "before_relaxation": {"space_group": "Fm-3m", "cell": {"a": 6.579}, "sites": [["Rb", "4a", 0, 0, 0], ["Cl", "4b", 0.5, 0.5, 0.5]]}}, "values": {"volume_Å3_per_atom": 38.22, "density_g_per_cm3": 2.63, "formation_energy_eV_per_atom": -2.163, "band_gap_eV": 6.33, "least_direct_gap_eV": 6.33, "magnetic_order": "none"}, "measured": ["Measured at an unlisted temperature: a = 6.579 Å (source paper unknown; COD 9009736). That cell is probably in the old kX units, and so may be 0.2% too short. The relaxed volume is 7.4% larger."], "notes_on_the_results": {"notes": ["Relaxed RbCl: space group Fm-3m, 2 atoms in the primitive cell, 38.22 Å³ per atom, 2.63 g/cm³", "Neighbours: Rb has 6 Cl at 3.37 Å [RbCl₆ octahedron]. Cl has 6 Rb at 3.37 Å.", "Formation energy: −2.163 eV per atom, from bcc Rb (space group Im-3m) and Cl₂ molecules.", "Magnetism: no moments.", "r²SCAN had relaxed the crystal to 36.18 Å³ per atom.", "Band gap (B3LYP): 6.33 eV, direct, at Γ. On this structure r²SCAN's gap is 5.38 eV, and direct."]}, "run_times": {"this_calculation": ["r²SCAN single point, 3 runs (2 atoms): from 1 s (8×8×8 k-mesh) to 2 s (5×5×5 k-mesh, spin-polarised) on 4 vCPUs, summing to 4 s.", "r²SCAN relaxation, 2 runs (2 atoms): 2 s (5×5×5 k-mesh, 4 steps) and 2 s (8×8×8 k-mesh, 2 steps) on 4 vCPUs (Intel Xeon).", "B3LYP relaxation (2 atoms, 4×4×4 k-mesh, 5 steps): 20 s on 16 vCPUs (Intel Xeon).", "r²SCAN single point with band energies, 2 runs (2 atoms, 5×5×5 k-mesh): 1 s (bands at 2 k-points) and 2 s (bands at 47 k-points) on 4 vCPUs (Intel Xeon 6975P-C).", "B3LYP single point (2 atoms, 4×4×4 k-mesh): 2 s on 16 vCPUs (Intel Xeon).", "Together these used 6.6 vCPU-minutes."]}}